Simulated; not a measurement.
{"formula": "Li4RhIrO6", "space_group": "C2", "property": "effective masses", "method": {"name": "r²SCAN without spin–orbit coupling or phonons, as the bare bands' conductivity masses, averaged over each edge's carriers at 300 K", "program": "The DFT code and BoltzTraP2 26.3.1", "known_error": "Our tests don't cover masses that fail their checks, or that are from a gap under 0.1 eV."}, "notes": ["Carrier masses, by BoltzTraP2 on the DFT code's bands in r²SCAN without spin–orbit coupling, whose gap is 0.06 eV. They are averaged over the carriers in all of a band edge's valleys at 300 K, with one relaxation time. The figures in these notes are only a guide, and aren't given as values.", "Values are capped at 50 mₑ. A heavier mass is only rough, and the interpolation's noise can make it far too light.", "The remaining notes are on the crystal's structure and ground state.", "The ground state's two gaps alone don't show whether spin–orbit coupling has inverted the bands.", "The magnetic orders were compared without spin–orbit coupling, which is strong on Ir, and can change which is lowest.", "r²SCAN can choose the wrong magnetic order, or give one to a crystal that really has none."], "caution": "Some of these results are doubtful; see the notes after them.", "values": {"electron_mass_mₑ": null, "hole_mass_mₑ": null}, "structure": {"cell": {"a": 5.144, "b": 8.698, "c": 5.118, "beta": 110.02}, "sites": [["Li", "2a", 0, 0, 0], ["Li", "2a", 0, 0.3211, 0], ["Li", "2a", 0, 0.6632, 0], ["Li", "2b", 0, 0.1611, 0.5], ["Rh", "2b", 0, 0.8245, 0.5], ["Ir", "2b", 0, 0.4984, 0.5], ["O", "4c", 0.2406, 0.658, 0.7468], ["O", "4c", 0.2477, 0.4904, 0.27], ["O", "4c", 0.2462, 0.3373, 0.7308]], "relaxed_in": "r²SCAN", "starting_structure": "a calculated one from the Open Quantum Materials Database"}, "ground_state": {"method": "r²SCAN", "program": "dft", "energy_above_hull_meV_per_atom": 1, "magnetic_order": "antiferromagnetic", "kind_of_order_is_decided_in_this_method": false}, "notes_on_the_results": {"notes": ["Electrons: 1.96 mₑ along a, 5.55 along b and 180 normal to the ab plane, with a harmonic mean of 4.31. Their density-of-states mass, with all bands and valleys, is 7.44 mₑ. At the edge's own wavevector, the next band of its spin lies 0.40 eV higher. Among the states within 0.1 eV of the edge, that vertical distance falls to about 0.26 eV.", "Holes: 1.22 mₑ along a, 3.18 along b and 28.5 normal to the ab plane, with a harmonic mean of 2.57. Their density-of-states mass, with all bands and valleys, is 3.60 mₑ. At the edge's own wavevector, the next band of its spin lies 0.38 eV lower. Among the states within 0.1 eV of the edge, that vertical distance falls to about 0.23 eV.", "The magnetic cell is twice as large as the crystal's primitive cell. That folds the bands, so the next band can be the same one, brought from another wavevector.", "With a gap under 0.1 eV the masses are unsure, since a slight error in the levels could close it, or change a light mass greatly.", "The remaining notes are on the crystal's structure and ground state.", "The magnetic order is undecided, since the lowest states are too close to rank with confidence.", "Without a U, the gap in r²SCAN of a compound with moments on an open d shell can be several times too narrow."]}, "run_times": {"this_property": ["r²SCAN single point with band energies, 6 runs (24 atoms, 500 k-points, spin-polarised): from 26 s (bands at 1 k-point) to 3.0 min (bands at 320 k-points) on 16 vCPUs, summing to 6.8 min.", "BoltzTraP2, band interpolation and Boltzmann transport (24 atoms, 10 bands, 565 irreducible k-points): 9 s on 4 vCPUs (AMD EPYC).", "Together these used 1.8 vCPU-hours."]}}